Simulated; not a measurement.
{"property": "binding of a point defect to a dislocation", "host": "GaP", "host_structure": "zinc-blende", "dislocation": "perfect 60° dislocation", "burgers_vector": "1/2⟨110⟩, 3.86 Å long", "line": "⟨110⟩", "glide_plane": "{111}", "core": "P core", "form": "glide set, with a 5/7 ring and a single period (rings as seen along the line)", "defect": "interstitial Ni", "series": ["Interstitials at the perfect 60° dislocation (P core) in GaP, by defect", "Interstitial Ni at the dislocations of GaP, by dislocation"], "definition": "The defect's energy in the perfect crystal less that at its best place found at the core, each over the same cell without it, so that a positive value means attraction. The defect is defined by the atoms added and removed, and may take any shape. The main value has the Fermi level at the middle of each method's own gap, and on each side the charge that HSE06 makes stable there, among those found. The cores' own bands keep their filling.", "cell": "A periodic cell of 576 atoms, 15.4 Å long along the line, has two straight dislocations of opposite sign. Each lies 19 Å from the nearest other, and the cell was strained to cancel its mean stress, except along the line. They were begun undissociated, and the cell is too small for widely split partials. The two cores are chemically unlike, and can carry opposite charges, which shifts each one's electrostatic potential. One dislocation takes the defect.", "method": "Plane-wave PAW DFT in our DFT code, at 0 K, with no vibrations or spin–orbit coupling. Every run has a cutoff of 330 eV (the middle of its fade, and below the program's default for many elements) and Gaussian smearing of 0.01 eV. r²SCAN relaxed the structures, at its own lattice. The values in HSE06 and a dielectric-dependent r²SCAN hybrid (10.7% exact exchange, which is 1/ε∞ in r²SCAN) are single points on those. Each supercell's energy follows our DFT code's search for lower electronic states, magnetic ones included. The reference is a perfect supercell of 576 atoms with the same length along the line. Forces are under 0.02 eV/Å, at the k-point (¼, ¼, ¼). Charged cells have Kumagai and Oba's correction, with r²SCAN's static permittivity (a mean of 11.4), and the two cells are aligned by the potential at the atoms farthest from the cores. A charge counts only where our own test finds its carriers bound to the defect, and not spread through the cell or along a core. A carrier that only a hybrid's own relaxation would trap is missed.", "search": "At the core the learned potential PET-OMat made 96 relaxations, from unlike hollows and other places and from random leaps. At each charge of the main search another learned potential relaxed 76 starts. In 184 more in all, the interstitial had changed places with a near atom. DFT relaxed 23 structures: the lowest of those, and at other charges its own lowest and some with a bond opened. The perfect crystal was searched likewise, with 13 in DFT.", "known_errors": "This kind of calculation missed its small check against measurements. In Si, r²SCAN binds neutral O 44% and neutral B 90% more strongly than measured, and neutral Au 53% more weakly, though measurements average over sites. A weaker check of sites, mostly against images of nitride alloys, passed with 9 of 10: in eight cases in GaN, AlN and diamond (four from one experiment) r²SCAN puts the solute on the observed side of the core, as its size alone would, and in GaN it picks the dislocation that gathers more Al, but not the one that gathers more Mg. Binding energies in other hosts, and the charge levels, are unchecked. In 15 repeats, a cell with 1.8 times the atoms changed r²SCAN's binding by 0.025 eV (3%) on average, and by up to 0.08 eV (20%) for a charged dopant in GaAs. In 5, a longer line changed it by 0.016 eV (1%) on average. In 29 random cases, two searches from different seeds, one twice as wide and neither with exchanges of atoms, gave main values within 0.05 eV in 25. For a vacancy and an interstitial in SiC they differed by 0.6 and 0.7 eV (19 and 66%). In 6 cases the energy at some charge differed by over 0.1 eV, so the other charges and the levels are less sure. On 67 bindings in 14 semiconductors, r²SCAN in VASP differed by 0.024 eV (2%) on average, and at most by 0.18 eV (43%), for Cu in InP. That leaves out five in which VASP ended in another spin state, and those in which it gave no value. In 58 tests of r²SCAN, PBEsol and RPBE on small cells, these settings gave forces within 0.5% of those at 600 eV with the default cores.", "charge": {"at_the_core": 0, "in_the_perfect_crystal": 0}, "binding_energy_eV": {"r²SCAN": 1.37, "HSE06": 1.34, "dielectric-dependent r²SCAN hybrid": 1.39}, "agreement": "All find attraction. They span 0.05 eV, or 4% of their mean size.", "by_charge": {"+3": {"r²SCAN at the core": "3 P + 1 Ga at 2.17–2.31 Å, 1.0 μB, but not stable while the clean core is neutral, so the core itself may hold these carriers", "r²SCAN in the perfect crystal": "not calculated"}, "+2": {"r²SCAN at the core": "3 P at 2.10–2.23 Å, 0.0 μB", "r²SCAN in the perfect crystal": "leaves holes in a band"}, "+1": {"r²SCAN at the core": "3 P + 1 Ga at 2.15–2.67 Å, 1.0 μB", "r²SCAN in the perfect crystal": "3 P + 3 Ga at 2.24–2.48 Å, 1.0 μB", "binding_eV": {"r²SCAN": 1.51}}, "0": {"r²SCAN at the core": "3 P + 1 Ga at 2.10–2.58 Å, 0.0 μB", "r²SCAN in the perfect crystal": "3 P + 3 Ga at 2.26–2.43 Å, 0.0 μB", "binding_eV": {"r²SCAN": 1.37, "HSE06": 1.34}}, "−1": {"r²SCAN at the core": "not calculated", "r²SCAN in the perfect crystal": "3 P + 1 Ga at 2.17–2.28 Å, 1.0 μB, and metastable, as freeing carriers to a band gains 0.97 eV"}, "−2": {"r²SCAN at the core": "changes the other dislocation's bonds, probably by passing carriers to it", "r²SCAN in the perfect crystal": "3 P + 1 Ga at 2.14–2.24 Å, 0.0 μB, and metastable, as freeing carriers to a band gains 0.79 eV"}}, "charge_levels": {"about": "Transitions between the charges that count, in eV above the perfect crystal's valence edge, so with no shallow, hydrogen-like ones. HSE06 has only the charges that r²SCAN makes stable in or near its gap, at the core or in the crystal. The core's are given only within the window in which the clean core stays neutral, as judged by the clean array's bands and by opening or forming a bond to trap two carriers, with like trials of one. Here it's narrowed by a deeper trap, which separate runs found by relaxing a guest's charged form without the guest.", "r²SCAN": {"crystal's_gap": 1.85, "in_the_perfect_crystal": {"+1/0": 0.22}, "window": [0.46, 1.11], "at_the_core": {"+2/0": 0.54}, "binding_eV_with_the_Fermi_level_at_the_window's_ends": [1.53, 1.37]}, "HSE06": {"crystal's_gap": 2.23, "in_the_perfect_crystal": {"+1/0": 0.7}, "window": [0.76, 1.51], "at_the_core": {"+2/0": 0.84}, "binding_eV_with_the_Fermi_level_at_the_window's_ends": [1.49, 1.34]}}, "by_place": {"about": "r²SCAN's binding at each unlike place that it relaxed, with the charge 0 there and in the perfect crystal.", "columns": ["x from the core's middle (Å)", "y", "the clean site's volume (% over the crystal's)", "nearest atoms", "binding (eV)"], "rows": [[0.8, -0.2, 0.0, "3 P + 1 Ga at 2.10–2.58 Å", 1.37], [-0.1, 1.3, 2.2, "3 P + 2 Ga at 2.20–2.52 Å", 0.94], [1.9, -0.3, 1.2, "3 P + 3 Ga at 2.18–2.67 Å", 0.57]]}, "structures_in_r²SCAN": {"about": "Of the main states. Atoms are given in Å from the guest, with z along the line, and at the core y normal to {111}. The crystal's nearest neighbours are 2.36 Å apart. An interstitial's clean site is the six nearest atoms of the clean cell. A Löwdin charge depends on its basis, and suits only a comparison of the two places.", "clean_core": {"period_ang": 3.86, "in_7.71_ang_of_line": {"rings_of_3_4_5_or_7_atoms": {"5": 2, "7": 6}, "atoms_without_their_four_usual_neighbours": {"P bonded to 2 Ga and 1 P": 2, "P bonded to 3 Ga and 1 P": 2}}, "shortest_and_longest_bonds_ang": {"Ga–P": [2.29, 2.52], "P–P": [2.21, 2.21]}, "least_and_greatest_bond_angle_deg": [85, 137]}, "at_the_core": {"ang_from_the_core's_middle": 0.8, "side": "level with its middle", "clean_site's_Voronoi_volume_percent_over_the_crystal's": 0.0, "electron's_potential_energy_at_the_clean_site_over_the_far_atoms'_eV": 0.23, "nearest_atoms": "3 P + 1 Ga at 2.10–2.58 Å", "host_atoms_that_moved_over_0.3_bonds": 0, "Lowdin_charge_e": 0.51, "moment_added_to_the_cell_muB": 0.0, "atoms": ["Ni 0.00 0.00 0.00", "P -2.00 -0.12 0.62", "P 0.19 -0.04 2.10", "P 0.07 -0.16 -2.14", "Ga 2.13 0.86 1.18", "Ga 0.57 -2.43 -1.89", "Ga 0.60 -2.33 2.02", "Ga -2.91 0.89 -1.25", "P 3.25 0.07 -0.73", "Ga -2.49 -2.40 0.40", "P 1.64 -3.14 0.05", "Ga 2.05 0.85 -2.78", "P -1.92 -0.14 -3.11", "P 1.59 3.20 0.96", "Ga -2.65 0.86 2.63", "P -1.53 -3.29 -1.56", "Ga 0.29 3.86 -1.01", "P -2.15 3.19 -1.17"]}, "in_the_perfect_crystal": {"nearest_atoms": "3 P + 3 Ga at 2.26–2.43 Å", "host_atoms_that_moved_over_0.3_bonds": 0, "Lowdin_charge_e": 0.52, "moment_added_to_the_cell_muB": 0.0, "relaxation_volume_from_the_cell's_pressure_ang3": 6.0, "atoms": ["Ni 0.00 0.00 0.00", "P -0.36 1.07 1.96", "P -0.36 1.07 -1.96", "P 0.77 -2.12 0.00", "Ga -0.40 -1.35 1.98", "Ga -1.55 1.87 0.00", "Ga -0.40 -1.35 -1.98", "P 2.96 1.05 0.00", "Ga 1.87 1.85 1.94", "Ga 1.87 1.85 -1.94", "Ga 2.99 -1.32 0.00", "P -2.62 -2.12 1.94", "P -2.62 -2.12 -1.94", "P -3.74 1.05 0.00", "Ga -3.71 -1.31 0.00"]}}, "run_times": ["r²SCAN relaxation of the host alone in the dipole's cell, with a search for lower electronic states, in our DFT code (576 atoms): 45 s on one H100.", "a search of a defect's sites and shapes, with the learned potential PET-OMat, 2 runs (576 atoms): 198 to 277 s each on 16 vCPUs (AMD EPYC, Intel Xeon).", "r²SCAN relaxation of the defect in the dipole's cell, with a search for lower electronic states, in our DFT code, 23 runs (577 atoms): 83 to 163 s each on one H100.", "relaxations with a learned potential, and not DFT, 15 runs (577 atoms): 7 to 20 s each on one shared H100.", "r²SCAN relaxation of the host after the guest has left, in the dipole's cell, with a search for lower electronic states, in our DFT code, 4 runs (576 atoms): 58 to 87 s each on one H100.", "HSE06 single point of the defect in the dipole's cell, with a search for lower electronic states, in our DFT code, 3 runs (577 atoms): 144 to 275 s each on one H100.", "HSE06 single point of the host alone in the dipole's cell, with a search for lower electronic states, in our DFT code (576 atoms): 85 s on one H100.", "r²SCAN relaxation of carriers that the clean core traps, in the dipole's cell, with a search for lower electronic states, in our DFT code, 8 runs (576 atoms): 46 to 149 s each on one H100.", "HSE06 single point of carriers that the clean core traps, in the dipole's cell, with a search for lower electronic states, in our DFT code, 2 runs (576 atoms): 87 to 97 s each on one H100.", "dielectric-dependent r²SCAN hybrid single point of the defect in the dipole's cell, with a search for lower electronic states, in our DFT code (577 atoms): 163 s on one H100.", "dielectric-dependent r²SCAN hybrid single point of the host alone in the dipole's cell, with a search for lower electronic states, in our DFT code (576 atoms): 116 s on one H100.", "r²SCAN relaxation of the host alone in the perfect supercell, with a search for lower electronic states, in our DFT code (576 atoms): 35 s on one H200.", "r²SCAN relaxation of the defect in the perfect supercell, with a search for lower electronic states, in our DFT code, 9 runs (577 atoms): 55 to 175 s each on one H200.", "r²SCAN relaxation of the defect in the perfect supercell, with a search for lower electronic states, in our DFT code, 4 runs (577 atoms): 59 to 118 s each on one H100.", "HSE06 single point of the defect in the perfect supercell, with a search for lower electronic states, in our DFT code, 2 runs (577 atoms): 114 to 336 s each on one H200.", "HSE06 single point of the host alone in the perfect supercell, with a search for lower electronic states, in our DFT code (576 atoms): 79 s on one H200.", "dielectric-dependent r²SCAN hybrid single point of the defect in the perfect supercell, with a search for lower electronic states, in our DFT code (577 atoms): 140 s on one H200.", "dielectric-dependent r²SCAN hybrid single point of the host alone in the perfect supercell, with a search for lower electronic states, in our DFT code (576 atoms): 112 s on one H200."]}